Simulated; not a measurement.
{"material": "P6₃/mmc Ti₃Al(10-10) on I4/mmm TiGa₃(101)", "family": "joints between two conductors", "design": {"substrate": "TiGa3", "film": "Ti3Al", "fit": 1}, "method": "One abrupt interface between two stoichiometric slabs in vacuum, at 0 K, with the film strained to the substrate. Indices are on the axes of each space group's standard setting. Each crystal was relaxed beforehand in r²SCAN+rVV10 in VASP. The learned potential PET-MAD ranked its faces and endings, and with D3 chose the arrangement, and but for magnetic metals and some other magnets set the film's thinning and inner displacements and each slab's far face, which DFT holds as they are. r²SCAN+rVV10 in our DFT code (PAW, 480 eV, dipole correction) relaxed up to 6 Å on each side of the interface, and the same atoms of each slab alone, for up to three pairs of endings. The values are those of the pair with the highest work of separation less the cost of its two cuts, which is the potential's less what the bare slabs gain in DFT.", "check_against_measurements": {"summary": "The works were compared with published values for 30 pairs. The 6 pairs of solid elements, whose values rest on estimated surface energies, were 0.27 J/m² off (root mean square), but the 24 of a metal on a carbide, nitride or boride, mostly measured as liquid drops and then raised by 28% (the median by which the solid metals' calculated surface energies exceed their liquids' measured surface tensions), were 1.3 J/m² too high on average, and their differences hardly beat predicting none (1.15 against 1.26 J/m²). The work functions of 41 faces, nearly all of elements, were 0.31 eV off, and 0.11 eV too low on average. Works between other compounds, and the distance, are unchecked. About a fifth of the library was added after this comparison: most of its magnets, ordered alloys and semimetals, every crystal of over 24 atoms, and those with Pr, Nd or a noble gas.", "properties": {"work of separation": {"bar": "missed, with an error in a change of 1.18 J/m², against a bar of 0.45 and 1.44 for predicting no change", "least_change_taken_as_resolved": "1.45 J/m²"}, "contact potential": {"bar": "missed, with an error in a change of 0.41 eV, against a bar of 0.30 and 0.82 for predicting no change", "least_change_taken_as_resolved": "0.45 eV"}}}, "warnings": ["Nothing tests how far the two crystals would react in time, or whether this interface could be grown. Other faces, endings or oxygen contents can give very different values."], "substrate": {"formula": "TiGa3", "space_group": "I4/mmm", "lattice_lengths_A": [3.751, 3.751, 8.709], "face": "(101)", "cells_in_the_ending": 1, "outer_planes_before_relaxing": "Ga, Ti at 0.9 Å, Ga at 1.7 Å, Ga at 2.6 Å", "on_the_relaxed_bare_face": "each element's outermost atom lies at a depth of 0.0 Å for Ga and 0.9 Å for Ti", "bare_work_function_eV": 4.47}, "film": {"formula": "Ti3Al", "space_group": "P6_3/mmc", "lattice_lengths_A": [5.74, 5.74, 4.624], "face": "(10-10)", "cells_in_the_ending": 1, "outer_planes_before_relaxing": "Ti₂, TiAl at 0.8 Å, TiAl at 2.5 Å", "on_the_relaxed_bare_face": "each element's outermost atom lies at a depth of 0.0 Å for Ti and 0.6 Å for Al", "note": "The lattice lengths are the unstrained crystal's, and the bare levels the strained film's.", "bare_work_function_eV": 3.54}, "fit": "2 cells of Ti₃Al(10-10) on 3 of TiGa₃(101), with [1-21-3] along [1-3-1], in 53.3 Å² and 96 atoms; the film is strained by +2.5% and −2.0% in the plane and +0.5% along its normal", "values": {"work_of_separation_J_per_m2": 3.69, "shortest_distance_across_A": 2.5, "contact_potential_eV": -0.92}, "standard_errors": {"work_of_separation_J_per_m2": 0.1, "contact_potential_eV": 0.34, "shortest_distance_across_A": 0.02}, "definitions": {"work_of_separation_J_per_m2": "The energy to part the interface into two relaxed slabs, with the film still strained.", "shortest_distance_across_A": "The shortest distance between an atom of the substrate and one of the film.", "contact_potential_eV": "The film's work function less the substrate's, on the bare faces that join.", "standard_errors": "Rough allowances for tied endings, a field in a slab, charge in r²SCAN's bands or a semimetal's gap on the k-mesh. They aren't statistical, and leave out the method's own error."}, "search": ["the learned potential PET-MAD, with D3's dispersion, relaxed 32 placings of 4 pairs of endings, and has a work of separation of 3.92 J/m² for this one", "TiGa₃ ends, before relaxing and in one cell of its face, in Ga, Ti at 0.9 Å, Ga at 1.7 Å, Ga at 2.6 Å", "Ti₃Al ends, before relaxing and in one cell of its face, in Ti₂, TiAl at 0.8 Å, TiAl at 2.5 Å"], "other_endings": ["in the same DFT with Ti₃Al ending in TiAl, Ti₂ at 0.8 Å, Ti₂ at 2.5 Å, which ranks 0.10 J/m² behind: contact potential −0.25 eV and work of separation 3.49 J/m², with a bare work function of 4.22 eV for Ti₃Al and Al–Ga nearest across (its joined cell's furthest atom, of Ga, moved 0.83 Å)", "in the same DFT with TiGa₃ ending in Ga, Ga at 0.9 Å, Ti at 1.7 Å, Ga at 2.6 Å, which ranks 0.27 J/m² behind: contact potential −0.86 eV and work of separation 3.43 J/m², with a bare work function of 4.40 eV for TiGa₃ and Ti–Ga nearest across (its joined cell's furthest atom, of Ga, moved 0.84 Å)", "another pair of endings ties with the first, in this ranking or in the potential's alone, so its values could have come first"], "bonding": "shortest distance across 2.50 Å (Al–Ga, the film's atom first); contacts within 1.17 times their covalent radii and 0.7 Å of both atoms' shortest: Al–Ga 3.7 per nm² at 2.50–2.66 Å, Ti–Ga 28.1 per nm² at 2.55–3.24 Å, Ti–Ti 15.0 per nm² at 2.71–3.31 Å, Al–Ti 1.9 per nm² at 3.25 Å", "structure": {"cell_A": [[5.626, 4.741, 0.0], [-5.626, 4.741, 0.0], [0.0, 0.0, 40.32]], "symbols": "Ga Ga Ti Ga Ga Ga Ti Ga Ga Ga Ti Ga Ga Ga Ti Ga Ga Ga Ti Ga Ga Ga Ti Ga Ga Ga Ti Ga Ga Ga Ti Ga Ga Ga Ti Ga Ga Ga Ti Ga Ga Ga Ti Ga Ga Ga Ti Ga Ti Ti Al Ti Ti Al Ti Ti Ti Ti Al Ti Ti Al Ti Ti Ti Ti Al Ti Ti Al Ti Ti Ti Ti Al Ti Ti Al Ti Ti Ti Ti Al Ti Ti Al Ti Ti Ti Ti Al Ti Ti Al Ti Ti", "substrate_atoms": 48, "positions_from_the_learned_potential_A": [[0.0, 8.42, 6.53], [1.87, 6.82, 7.17], [-0.0, 5.0, 8.06], [-0.0, 7.73, 9.04], [1.88, 5.74, 9.81], [-3.75, 3.77, 10.68], [-0.0, 6.51, 11.54], [-0.0, 9.26, 12.4], [1.88, 7.26, 13.26], [-0.0, 5.27, 14.11], [0.0, 8.0, 14.98], [1.88, 6.0, 15.83], [-3.73, 4.01, 16.68], [0.03, 6.7, 17.62], [-1.85, 4.81, 18.52], [1.85, 7.85, 19.19], [1.88, 3.68, 6.53], [-1.88, 6.82, 7.17], [-3.75, 5.0, 8.06], [1.88, 2.99, 9.04], [-1.87, 5.74, 9.81], [3.75, 3.77, 10.68], [1.88, 1.77, 11.54], [1.88, 4.52, 12.4], [-1.88, 7.26, 13.26], [-3.75, 5.27, 14.11], [1.87, 3.26, 14.97], [-1.87, 5.99, 15.86], [3.74, 3.88, 16.7], [1.88, 1.97, 17.64], [-0.05, 0.07, 18.32], [-1.81, 7.72, 19.27], [-1.87, 3.68, 6.53], [-0.0, 2.08, 7.17], [3.75, 5.0, 8.06], [-1.88, 2.99, 9.04], [0.0, 1.0, 9.81], [-0.0, 3.77, 10.68], [-1.88, 1.77, 11.54], [-1.88, 4.52, 12.4], [-0.0, 2.52, 13.26], [3.75, 5.26, 14.12], [-1.88, 3.27, 14.97], [-0.0, 1.28, 15.82], [0.0, 4.01, 16.68], [-1.9, 1.99, 17.55], [1.92, 4.77, 18.4], [-0.03, 3.0, 19.13], [-1.89, 3.68, 33.79], [1.12, 3.68, 33.79], [-0.39, 6.05, 33.12], [-3.2, 6.05, 32.95], [-0.39, 3.69, 31.51], [2.42, 3.68, 31.38], [-1.81, 6.05, 30.58], [1.03, 6.05, 30.58], [1.03, 3.69, 28.92], [-1.82, 3.68, 28.92], [-3.2, 6.05, 28.08], [-0.39, 6.05, 28.02], [2.42, 3.68, 26.49], [-0.39, 3.68, 26.42], [1.0, 6.05, 25.59], [-1.78, 6.06, 25.59], [-1.76, 3.69, 23.94], [1.03, 3.68, 23.98], [-0.3, 6.05, 23.19], [-3.27, 6.06, 23.05], [-0.34, 3.6, 21.58], [2.4, 3.75, 21.39], [-1.79, 5.92, 21.08], [0.56, 6.0, 20.42], [3.73, 3.68, 33.79], [1.12, 8.42, 33.79], [-0.39, 1.31, 33.12], [2.43, 6.05, 32.95], [-0.39, 8.43, 31.51], [-3.2, 3.68, 31.38], [3.82, 6.05, 30.58], [1.03, 1.31, 30.58], [1.03, 8.43, 28.92], [3.81, 3.68, 28.92], [2.43, 6.05, 28.08], [-0.39, 1.31, 28.02], [-3.2, 3.68, 26.49], [-0.39, 8.42, 26.42], [1.0, 1.31, 25.59], [3.85, 6.06, 25.59], [3.87, 3.68, 23.88], [1.0, 8.43, 23.96], [-0.41, 1.29, 23.05], [2.45, 6.02, 22.94], [-0.33, 8.51, 21.43], [-3.16, 3.61, 21.57], [3.81, 6.08, 20.28], [1.36, 1.22, 20.37]], "relaxed_positions_A": [[0.0, 8.42, 6.53], [1.87, 6.82, 7.17], [-0.0, 5.0, 8.06], [-0.0, 7.73, 9.04], [1.88, 5.74, 9.81], [-3.75, 3.77, 10.68], [0.0, 6.51, 11.54], [0.0, 9.26, 12.4], [1.88, 7.26, 13.26], [-0.0, 5.29, 14.13], [0.0, 8.01, 14.98], [1.89, 6.0, 15.86], [-3.76, 4.04, 16.71], [0.06, 6.71, 17.63], [-1.86, 4.82, 18.51], [1.84, 7.88, 19.26], [1.88, 3.68, 6.53], [-1.88, 6.82, 7.17], [-3.75, 5.0, 8.06], [1.88, 2.99, 9.04], [-1.87, 5.74, 9.81], [3.75, 3.77, 10.68], [1.88, 1.77, 11.54], [1.88, 4.52, 12.4], [-1.88, 7.26, 13.26], [-3.75, 5.29, 14.13], [1.88, 3.27, 14.98], [-1.88, 6.0, 15.89], [3.75, 3.91, 16.71], [1.86, 1.99, 17.67], [-0.08, 0.08, 18.38], [-1.81, 7.67, 19.31], [-1.87, 3.68, 6.53], [-0.0, 2.08, 7.17], [3.75, 5.0, 8.06], [-1.88, 2.99, 9.04], [0.0, 1.0, 9.81], [-0.0, 3.77, 10.68], [-1.88, 1.77, 11.54], [-1.88, 4.52, 12.4], [0.0, 2.52, 13.26], [3.75, 5.29, 14.12], [-1.88, 3.28, 14.99], [-0.01, 1.28, 15.86], [0.01, 4.0, 16.71], [-1.9, 2.04, 17.61], [1.94, 4.77, 18.4], [-0.02, 3.04, 19.2], [-1.9, 3.62, 33.85], [1.11, 3.62, 33.85], [-0.4, 5.99, 33.18], [-3.21, 5.98, 33.01], [-0.4, 3.62, 31.57], [2.41, 3.62, 31.44], [-1.82, 5.99, 30.64], [1.02, 5.99, 30.64], [1.02, 3.63, 28.98], [-1.82, 3.61, 28.98], [-3.21, 5.99, 28.15], [-0.4, 5.99, 28.08], [2.41, 3.62, 26.55], [-0.4, 3.62, 26.48], [0.99, 5.99, 25.65], [-1.79, 5.99, 25.65], [-1.76, 3.62, 24.0], [1.01, 3.63, 24.04], [-0.3, 6.01, 23.22], [-3.3, 6.02, 23.12], [-0.34, 3.56, 21.68], [2.41, 3.7, 21.43], [-1.8, 5.87, 21.11], [0.53, 5.94, 20.4], [3.73, 3.62, 33.85], [1.11, 8.36, 33.85], [-0.4, 1.25, 33.18], [2.42, 5.98, 33.01], [-0.4, 8.36, 31.57], [-3.21, 3.62, 31.44], [3.81, 5.99, 30.64], [1.02, 1.25, 30.64], [1.02, 8.37, 28.98], [3.8, 3.61, 28.98], [2.42, 5.99, 28.15], [-0.4, 1.25, 28.08], [-3.21, 3.62, 26.55], [-0.4, 8.36, 26.48], [0.99, 1.25, 25.65], [3.84, 5.99, 25.65], [3.87, 3.61, 23.95], [0.99, 8.38, 24.03], [-0.41, 1.23, 23.1], [2.45, 5.96, 23.0], [-0.34, 8.44, 21.48], [-3.18, 3.56, 21.66], [3.81, 6.08, 20.33], [1.34, 1.16, 20.42]], "largest_force_eV_per_A": 0.024}, "run_times": ["structure search with the learned potential PET-MAD and D3 (96 atoms): 202 s on 16 vCPUs (AMD EPYC).", "r²SCAN+rVV10 relaxation of a slab in our DFT code, 7 runs (48 to 96 atoms): 34 to 170 s each on 16 vCPUs (AMD EPYC).", "r²SCAN+rVV10 single point of a slab in our DFT code, 7 runs (48 to 96 atoms): 49 to 427 s each on 16 vCPUs (AMD EPYC, Intel Xeon)."]}